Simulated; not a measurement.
{"material": "amorphous Ta₀.₆Y₀.₄O₂.₁ on monolayer MoTe₂", "family": "amorphous insulators on monolayer channels", "design": {"channel": "MoTe2", "host": "Ta", "guest": "Y", "share": 0.4, "nitrogen": 0}, "what": "band alignment of amorphous Ta₀.₆Y₀.₄O₂.₁ and monolayer MoTe₂, as the mean of 16 stacks", "method": "A stack is periodic, with one perfect trigonal prismatic sheet of 12 formula units between the two faces of a film of the insulator. The film was melted and quenched alone by the learned potential PET-MAD, with every mass set to 25 u, and four hydrogens on each face, which extra anions balance (two H₂O in an oxide). Restraints kept it within 21 Å, the anions apart, and each hydrogen on an anion near its face. That potential, with D3's dispersion, laid the sheet on the film and set the stack's height. Then r²SCAN+rVV10 relaxed its atoms for up to about eight steps at Γ, and r²SCAN at one other k-point lined up the sheet and the film's middle by the potentials at their atoms. The insulator's edges are medians over 6 cells of the glass alone, which PET-MAD quenched and r²SCAN relaxed. They are from PBE0 with 1/ε∞ of exact exchange, in one snapshot of PET-MAD's zero-point and 300 K vibrations. The sheet is cut from the 2H crystal, as r²SCAN+rVV10 relaxes that. Its edges are the free sheet's in HSE06, each moved as spin–orbit coupling moves r²SCAN's. The code is our DFT code, but for the crystal, the spin–orbit shifts and the glass's ε∞, which are VASP's. The optical permittivity is from r²SCAN in VASP.", "check_against_measurements": {"summary": "This method failed its check, against 20 barriers for holes by photoemission on MoS₂ and WS₂ of one or more layers. A change of insulator was 1.31 eV off (root mean square), where 0.5 was allowed and predicting no change gives 1.28. The values were 1.0 eV off, and the worst, one each of TiO₂ and ZnO, 2.5 eV. Three changes of channel on silica were 0.95 eV off, against 0.57. Six conduction edges by internal photoemission were from 0.4 eV too low to 1.4 eV too high. These figures are from before hydrogen was tethered to the anions in the melt. The channel's gap, which the barrier for electrons subtracts, is unchecked, as are the density, the permittivity and the bonds.", "properties": {}}, "caveats": ["The barriers rest on the dipoles of the film's faces, which the potential and the assumed amount of hydrogen set, and the standard errors leave that out. The potential feels no long-range field, and nothing keeps a film unpolarised. So a stack's barriers are for the film's middle, between faces whose own can differ by 2 eV. An insulator that is grown on a sheet may meet it quite differently, and its screening of the sheet's gap isn't included.", "A stack has a gap if r²SCAN gives it over 0.3 eV at its one k-point. The others are averaged in, and the mean is unsound if they are the majority.", "By our own rule, a cell is partly crystallised if its cations' strongest Bragg peak is over half a perfect crystal's. Glassy ones have 0.15 to 0.4 of it, and some lie between.", "The hybrid's gaps of these glasses can miss those of real films by about 2 eV either way. Silica's is 9.9 eV against a measured 8.9 (Afanas'ev and Stesmans, 2000).", "The quick quench leaves defects in some films, such as molecules of water, or silicon with under four anions."], "percent_of_stacks_with_a_gap": 100.0, "channel_gap_ev": 1.373, "values": {"electron_barrier_ev": 1.229, "hole_barrier_ev": 3.156, "insulator_gap_ev": 5.757, "density_g_cm3": 6.643, "optical_permittivity": 3.876}, "standard_errors_of_sampling": {"electron_barrier_ev": 0.149, "hole_barrier_ev": 0.108, "insulator_gap_ev": 0.183, "density_g_cm3": 0.072, "optical_permittivity": 0.054}, "standard_deviation_between_stacks_ev": 0.318, "with_the_glass_edges_from": {"r2scan": {"electron_barrier_ev": 0.659, "hole_barrier_ev": 2.206}, "hse06": {"electron_barrier_ev": 1.043, "hole_barrier_ev": 2.901}, "dielectric_dependent_pbe0_at_rest": {"electron_barrier_ev": 1.459, "hole_barrier_ev": 3.345}}, "partly_crystallised_but_counted_with_the_rest": {"stacks": "0 of 16", "cells_of_the_glass": "0 of 6"}, "estimate_for_four_sheets": {"how": "No such stack was calculated. Four free sheets' edges are placed by the potentials at their outermost sheet's atoms, in the monolayer's line-up. They are from a 6×6 k-mesh, which can widen the gap by about 0.1 eV.", "electron_barrier_ev": 1.249, "hole_barrier_ev": 3.149, "channel_gap_ev": 1.36}, "definitions": "The barrier for holes is the channel's valence edge less the insulator's, and that for electrons is the insulator's conduction edge less the channel's. By our own rule, the glass's valence edge passes over one filled level for every 20 anions, which in oxides usually puts it 0.2 to 0.7 eV under the highest, and with nitrogen can put it further. Its conduction edge passes over up to as many empty levels that are spread over fewer than ten atoms.", "run_times": ["r²SCAN and HSE06 on the channel in our DFT code, 2 runs (3 to 12 atoms): 17 to 235 s each on 16 vCPUs (AMD EPYC, Intel Xeon).", "melt, quench and vibrations of the glass with PET-MAD, 6 runs (99 atoms): 1,060 to 2,200 s each on 4 vCPUs (AMD EPYC, Intel Xeon).", "r²SCAN relaxation of the glass in our DFT code, 6 runs (99 atoms): 220 to 513 s each on 16 vCPUs (AMD EPYC, Intel Xeon).", "levels of the glass in our DFT code, once with HSE06 and twice with dielectric-dependent PBE0, 6 runs (99 atoms): 176 to 459 s each on 16 vCPUs (AMD EPYC, Intel Xeon).", "melt and quench of the film with PET-MAD, 16 runs (142 atoms): 1,502 to 2,616 s each on 4 vCPUs (AMD EPYC, Intel Xeon).", "relaxation of the sheet on the film with PET-MAD and D3, 16 runs (178 atoms): 366 to 840 s each on 4 vCPUs (AMD EPYC, Intel Xeon).", "r²SCAN+rVV10 relaxation of the stack in our DFT code, 16 runs (178 atoms): 103 to 316 s each on 16 vCPUs (AMD EPYC, Intel Xeon)."]}